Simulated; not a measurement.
{"formula": "YZrPd2", "space_group": "P4/mmm", "property": "electric field gradients and quadrupole couplings", "method": {"name": "r²SCAN", "program": "our DFT code", "known_error": "In our tests on 74 crystals, 83 quadrupole couplings of various elements lay typically 10% from the measured ones, and within 25% four times in five, though small ones can be far off."}, "notes": ["The gradients are for atoms at rest. Vzz is the tensor's principal value of largest size. A coupling is the size of eQVzz/h, for the isotope's tabulated quadrupole moment Q (Stone, IAEA, INDC(NDS)-0833, 2021).", "The gradient at Pd is what is left of large parts that cancel. In our repeats of gradients over 0.3 × 10²¹ V/m² that passed our other checks, our DFT code's and VASP's sizes differed by over a quarter at 3 of 36 sites of Pd and 12 of 55 of Pt."], "caution": "Some of these results are doubtful; see the notes after them.", "structure": {"cell": {"a": 3.394, "c": 7.022}, "sites": [["Y", "1a", 0, 0, 0], ["Zr", "1b", 0, 0, 0.5], ["Pd", "2h", 0.5, 0.5, 0.2858]], "relaxed_in": "r²SCAN", "starting_structure": "a calculated one from the Alexandria database"}, "values": {"sites": {"Y": {"Vzz_1e21_V_per_m2": -6.17, "asymmetry": 0.0}, "Zr": {"Vzz_1e21_V_per_m2": 3.3, "asymmetry": 0.0, "isotope": "91Zr", "quadrupole_coupling_size_MHz": 14.1, "highest_NQR_line_MHz": 4.22}, "Pd": {"Vzz_1e21_V_per_m2": -4.58, "asymmetry": 0.0, "Vzz_axis": "along c (towards a neighbouring Pd)", "isotope": "105Pd", "quadrupole_coupling_size_MHz": 73.1, "highest_NQR_line_MHz": 21.9}}}, "ground_state": {"method": "r²SCAN", "program": "our DFT code", "energy_above_hull_meV_per_atom": 70, "magnetic_order": "none"}, "repeats": [{"of": "a calculation of field gradients", "report": ["Electric field gradients at Pd, by VASP in r²SCAN, for the crystal at rest. Vzz is the tensor's principal value of largest size, in 10²¹ V/m², and η its asymmetry. C_Q is the size of eQVzz/h, for ¹⁰⁵Pd, which has spin 5/2 and Q = +660 mb. Every atom is held where it was in our DFT code's calculation of the field gradients.", "Pd: Vzz = −4.55 along c (towards a neighbouring Pd) and η = 0, so ¹⁰⁵Pd has C_Q = 72.6 MHz and its highest NQR line at 21.8 MHz.", "Vzz at other sites: Y −5.77, Zr +3.31.", "In our tests in r²SCAN, gradients of over 10²¹ V/m² differed between the two codes by 2.5% in the median, and by 14% or more at one site in ten.", "The number of sites follows from the structure, which the repeat holds, so it isn't checked."]}], "notes_on_the_results": {"notes": ["By Löwdin's projections, Pd's d orbitals hold 9.25 electrons, and dxy + dx²−y² − (dxz + dyz)/2 − dz² is −0.01, with z along the axis of Vzz. These counts move charge from anions to cations, so they compare only between sites with like neighbours, and to about 0.03 electron. A positive imbalance makes Vzz more positive, but uneven p orbitals, which aren't counted, often outweigh it.", "At Y and Zr, a coarser mesh of k-points may change the gradient by up to a quarter, or by 0.04 × 10²¹ V/m² where it is small."]}, "run_times": {"this_property": ["Our DFT code, r²SCAN single point with electric field gradients (4 atoms, 12,500 k-points): 14 s on 16 vCPUs (Intel Xeon).", "Our DFT code, r²SCAN single point with electric field gradients (4 atoms, 4,624 k-points): 22 s on 4 vCPUs (Intel Xeon).", "Our DFT code, r²SCAN single point (4 atoms, 2,700 k-points): 18 s on 4 vCPUs (Intel Xeon).", "Together these used 6.4 vCPU-minutes."]}}